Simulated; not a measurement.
{"material": "amorphous SiO₂/largely crystalline HfO₂ with an oxide layer of 75% Sc and 25% Al", "family": "dipole layers between amorphous silica and largely crystalline hafnia", "design": {"dopant": "Sc", "codopant": "Al", "share": 25}, "added_cations_1e14_per_cm2": {"Al": 1.81, "Sc": 5.44}, "method": "Learned potentials made this structure. NEP89 quenched the two films, and PET-MAD relaxed them, and then, with every mass set to 25 u, melted the middle of the stack at 5000 K, held it at 3200 K for 4.5 ps, cooled it to 1400 K in 9 ps and then to 100 K, and relaxed it. r²SCAN at 500 eV (PAW, Γ point, dipole correction) then relaxed it for up to 12 steps, towards 0.12 eV/Å. Atoms tagged 0 stayed where the potentials put them, and those tagged 2 moved as one body. The undoped stacks' and crystalline oxides' values were calculated beforehand in the DFT code, with the same PAW files. A threshold shift is the vacuum step of a blank, which is the same stack with a layer of HfO₂, less this stack's.", "check_against_measurements": "This method missed its check: for six elements, differences between mean shifts were 0.32 V off, where 0.25 was allowed and predicting no change gives 0.44. That supports a large change's direction, and not its size. The other quantities are unchecked. Measured with Al alone, in other stacks: +40 mV for each 10¹⁴/cm² (Suarez-Segovia et al., IEEE Electron Device Letters), and +0.12 V for 0.56 nm of its oxide (Zheng et al., IEEE Transactions on Electron Devices, 2022). Measured with Sc alone, in other stacks: −0.05 V for a whole film of its oxide, with fixed charge taken out (Adachi et al., ECS Transactions 11(4), 157, 2007).", "limits": "There is no silicon channel, gate metal or fixed charge, and the layer was put at the interface by hand. The potentials have no explicit long-range electrostatics. PET-MAD's energies favour large dipoles more than r²SCAN's do, so it probably exaggerates differences between layers. The slab's free faces can set its gap. The melt's height is fixed by an assumed volume for each oxide, which the added thickness mostly repeats.", "note": "This is one small glass. Its step scatters from glass to glass by 0.6 to 1.2 V, depending on the layer, so only the mean of many is a prediction. A state's shares are as the DFT code divides it among the atoms, and another division would give other shares.", "zero_of_the_shifts": "The blank only adds HfO₂ to HfO₂, which should shift nothing, yet its vacuum step lies 0.26 ± 0.05 V from that of the stack with no layer, for an unknown cause. So the zero of these shifts is unsure by about that much, and those from the blank were mostly more negative than the measured ones. This layer's mean shift is negative from the blank and positive from the stack with no layer, so the calculation doesn't show which way it moves a threshold.", "threshold_shift_of_all_cells_V": {"mean": -0.063, "standard_error": 0.067, "cells": 127, "mean_from_the_stack_with_no_layer": 0.198}, "r2SCAN": {"vacuum_step_hafnia_less_silica_eV": -1.9, "slab_gap_eV": 4.293, "highest_filled_state_shares": {"O": 0.96, "Si": 0.0, "Hf": 0.04, "Sc": 0.0, "Al": 0.0}, "lowest_empty_state_shares": {"O": 0.4, "Si": 0.0, "Hf": 0.58, "Sc": 0.01, "Al": 0.0}, "threshold_shift_V": -0.103, "largest_force_left_eV_per_angstrom": 0.077, "dopants": {"Al": {"effective_coordination_number": 4.39, "oxygen_bond_angstrom": 1.814, "share_of_its_oxygens_on_Si": 0.44, "share_of_its_oxygens_on_Hf": 0.56}, "Sc": {"effective_coordination_number": 4.79, "oxygen_bond_angstrom": 2.069, "share_of_its_oxygens_on_Si": 0.71, "share_of_its_oxygens_on_Hf": 0.46}}, "Si_O_Si_bridges": 39, "oxygens_on_one_Si": 19, "O_O_bonds": 0}, "structure_from_the_learned_potentials": {"cell_angstrom": [10.5, 10.5, 29.0], "elements": "O O Si O Si Si Si O O O O Si O O O O O O O Si O Si O Si O Si Si O O Si O Si O O O O O Si O O Si O Si Si O O Si O O O O Si Si O O O Si O Si O O O O O O O O Si O Si Si O Hf O O Hf O Hf O O Hf O Hf O O O O O Hf Hf O O Hf O O O O Hf O O Hf O O O O O O O Hf Hf O O O O Hf O Hf O Hf Hf O O Hf Hf Hf O O Hf O O Hf O Hf O O O O Hf O Hf O O O O O O Sc O O O O O Al O Sc Sc Al Sc O O Sc Sc O O", "tags": "01110001101101101001010101101101101111000100010111111011000110001001110122111111122221211221121121211211112212212122222112221121222221112211212111111111111111111111", "positions_angstrom": [[1.367, 3.552, 9.049], [3.465, 4.933, 10.046], [5.049, 4.528, 10.17], [3.247, 1.526, 12.739], [2.68, 0.043, 7.254], [1.785, 3.06, 7.552], [7.221, 2.867, 5.937], [4.518, 9.851, 15.982], [9.217, 10.077, 10.943], [1.906, 1.447, 7.485], [6.906, 9.001, 11.487], [9.696, 6.104, 14.139], [5.672, 4.278, 8.641], [8.478, 4.217, 20.384], [5.056, 7.363, 12.966], [3.459, 10.0, 8.6], [10.048, 8.515, 15.867], [0.466, 3.497, 6.627], [2.461, 7.602, 8.579], [7.477, 4.285, 14.061], [6.526, 1.433, 5.536], [5.833, 0.278, 15.459], [8.234, 2.994, 7.29], [7.629, 10.104, 10.587], [9.153, 5.465, 6.56], [3.738, 8.061, 12.303], [9.914, 7.387, 17.071], [6.089, 9.77, 6.77], [7.191, 1.161, 11.0], [7.848, 2.443, 11.739], [8.081, 5.749, 8.878], [0.269, 9.691, 10.868], [1.016, 5.677, 10.695], [5.876, 3.805, 6.15], [8.299, 7.157, 16.992], [2.711, 6.818, 12.248], [6.157, 5.666, 10.66], [1.94, 4.385, 10.313], [10.291, 7.312, 7.873], [7.688, 7.738, 7.348], [4.943, 3.433, 7.461], [9.237, 2.007, 12.428], [8.811, 6.591, 7.68], [9.366, 3.856, 6.407], [3.839, 0.305, 6.106], [3.885, 8.519, 10.744], [5.399, 0.698, 6.502], [1.168, 0.501, 11.328], [0.626, 8.315, 11.673], [8.011, 3.718, 10.747], [1.387, 4.305, 20.3], [1.144, 6.792, 11.893], [7.786, 5.301, 10.382], [5.242, 8.067, 8.56], [8.52, 6.306, 11.367], [3.622, 6.721, 15.255], [3.756, 8.474, 9.131], [8.5, 3.417, 5.018], [6.584, 8.789, 7.937], [5.062, 3.352, 11.26], [0.484, 6.237, 13.24], [1.533, 9.385, 6.957], [3.312, 3.668, 7.25], [7.314, 9.8, 8.986], [7.013, 2.939, 13.147], [0.505, 9.265, 9.35], [5.182, 1.82, 7.693], [9.876, 1.619, 13.875], [9.276, 2.413, 15.141], [1.747, 1.789, 12.158], [1.046, 8.33, 8.136], [3.217, 9.244, 13.264], [8.398, 9.656, 22.448], [4.9, 0.591, 23.975], [6.481, 5.419, 13.475], [4.427, 7.793, 16.636], [8.731, 1.698, 19.557], [3.829, 4.018, 16.559], [2.567, 4.98, 17.909], [3.182, 0.052, 18.602], [2.13, 1.456, 17.556], [10.145, 5.524, 22.166], [1.393, 4.405, 22.452], [3.148, 0.268, 22.163], [3.146, 5.515, 22.157], [7.286, 4.155, 15.656], [10.148, 0.273, 22.155], [9.542, 0.511, 17.206], [10.157, 3.198, 19.804], [6.647, 6.991, 23.548], [1.395, 0.59, 23.976], [8.562, 7.261, 13.884], [5.176, 0.355, 18.357], [1.393, 3.032, 23.926], [10.238, 6.043, 15.723], [4.065, 2.212, 17.466], [4.892, 3.033, 23.93], [6.946, 5.593, 17.257], [3.145, 2.989, 21.97], [6.897, 9.872, 14.719], [6.638, 3.316, 19.882], [8.394, 5.844, 23.982], [4.987, 1.307, 14.529], [0.837, 1.528, 19.111], [1.845, 6.952, 20.128], [8.466, 9.249, 20.222], [10.146, 8.247, 21.969], [6.646, 8.245, 21.965], [6.372, 7.985, 19.831], [10.147, 6.994, 23.554], [4.897, 5.842, 23.971], [6.192, 6.988, 15.622], [10.148, 2.997, 21.968], [4.495, 7.058, 19.906], [3.148, 6.988, 23.545], [3.147, 8.241, 21.961], [10.148, 1.74, 23.55], [6.648, 0.272, 22.158], [6.648, 1.738, 23.553], [3.092, 8.695, 19.726], [6.501, 0.99, 16.777], [8.398, 0.59, 23.976], [1.397, 9.655, 22.447], [3.147, 1.738, 23.554], [0.022, 7.591, 19.967], [0.97, 1.912, 13.59], [8.396, 8.285, 23.921], [3.193, 5.417, 19.751], [4.896, 8.283, 23.919], [8.399, 3.032, 23.924], [4.896, 4.4, 22.451], [6.648, 5.52, 22.16], [8.397, 4.407, 22.453], [9.827, 0.058, 14.269], [1.952, 3.171, 16.325], [4.961, 5.558, 17.384], [1.399, 8.284, 23.92], [4.898, 9.654, 22.447], [1.651, 0.241, 16.019], [9.779, 0.061, 19.178], [1.399, 5.843, 23.977], [7.11, 6.336, 19.137], [6.642, 2.993, 21.972], [5.947, 1.534, 19.616], [2.967, 7.981, 17.89], [4.416, 4.267, 14.61], [8.36, 2.382, 16.879], [10.143, 8.625, 18.287], [5.91, 8.867, 18.04], [9.005, 4.691, 13.745], [4.879, 4.313, 20.267], [9.904, 3.551, 17.807], [5.022, 6.106, 14.324], [7.108, 3.696, 18.005], [3.133, 0.244, 14.393], [4.796, 2.839, 13.123], [10.43, 10.22, 15.86], [7.846, 8.318, 15.363], [0.015, 6.308, 18.196], [1.828, 3.25, 11.475], [7.062, 7.234, 12.282], [0.722, 4.719, 16.98], [1.087, 9.399, 20.235], [4.912, 9.58, 20.283]]}, "structure_after_r2SCAN": {"cell_angstrom": [10.5, 10.5, 29.0], "elements": "O O Si O Si Si Si O O O O Si O O O O O O O Si O Si O Si O Si Si O O Si O Si O O O O O Si O O Si O Si Si O O Si O O O O Si Si O O O Si O Si O O O O O O O O Si O Si Si O Hf O O Hf O Hf O O Hf O Hf O O O O O Hf Hf O O Hf O O O O Hf O O Hf O O O O O O O Hf Hf O O O O Hf O Hf O Hf Hf O O Hf Hf Hf O O Hf O O Hf O Hf O O O O Hf O Hf O O O O O O Sc O O O O O Al O Sc Sc Al Sc O O Sc Sc O O", "tags": "01110001101101101001010101101101101111000100010111111011000110001001110122111111122221211221121121211211112212212122222112221121222221112211212111111111111111111111", "positions_angstrom": [[1.367, 3.552, 9.049], [3.441, 4.93, 10.06], [5.016, 4.493, 10.161], [3.147, 1.47, 12.726], [2.68, 0.043, 7.254], [1.785, 3.06, 7.552], [7.221, 2.867, 5.937], [4.357, 9.737, 15.952], [9.165, 10.038, 10.933], [1.906, 1.447, 7.485], [6.867, 8.896, 11.445], [9.565, 6.013, 14.081], [5.672, 4.278, 8.641], [8.228, 4.008, 20.319], [4.976, 7.259, 12.927], [3.459, 10.0, 8.6], [9.82, 8.384, 15.808], [0.466, 3.497, 6.627], [2.461, 7.602, 8.579], [7.37, 4.166, 14.019], [6.526, 1.433, 5.536], [5.682, 0.147, 15.421], [8.234, 2.994, 7.29], [7.581, 10.039, 10.592], [9.153, 5.465, 6.56], [3.671, 7.994, 12.285], [9.737, 7.216, 16.992], [6.089, 9.77, 6.77], [7.096, 1.073, 11.01], [7.77, 2.368, 11.694], [8.081, 5.749, 8.878], [0.215, 9.673, 10.862], [0.962, 5.666, 10.658], [5.876, 3.805, 6.15], [8.127, 6.939, 16.938], [2.617, 6.775, 12.242], [6.134, 5.618, 10.654], [1.914, 4.385, 10.318], [10.291, 7.312, 7.873], [7.688, 7.738, 7.348], [4.943, 3.433, 7.461], [9.175, 1.962, 12.363], [8.811, 6.591, 7.68], [9.366, 3.856, 6.407], [3.839, 0.305, 6.106], [3.855, 8.477, 10.742], [5.399, 0.698, 6.502], [1.092, 0.496, 11.316], [0.562, 8.298, 11.67], [7.931, 3.634, 10.686], [1.124, 4.109, 20.229], [1.054, 6.767, 11.873], [7.76, 5.23, 10.356], [5.242, 8.067, 8.56], [8.482, 6.188, 11.39], [3.454, 6.64, 15.134], [3.756, 8.474, 9.131], [8.5, 3.417, 5.018], [6.584, 8.789, 7.937], [5.013, 3.287, 11.215], [0.354, 6.193, 13.192], [1.533, 9.385, 6.957], [3.312, 3.668, 7.25], [7.314, 9.8, 8.986], [6.929, 2.828, 13.099], [0.505, 9.265, 9.35], [5.182, 1.82, 7.693], [9.781, 1.531, 13.813], [9.105, 2.255, 15.081], [1.659, 1.786, 12.148], [1.046, 8.33, 8.136], [3.168, 9.188, 13.238], [8.146, 9.441, 22.378], [4.648, 0.377, 23.906], [6.348, 5.278, 13.441], [4.222, 7.631, 16.573], [8.486, 1.499, 19.453], [3.626, 3.824, 16.492], [2.372, 4.798, 17.85], [2.954, -0.121, 18.553], [1.915, 1.28, 17.52], [9.893, 5.309, 22.097], [1.141, 4.19, 22.382], [2.896, 0.053, 22.094], [2.894, 5.301, 22.088], [7.157, 4.01, 15.608], [9.896, 0.058, 22.086], [9.357, 0.346, 17.111], [9.91, 2.999, 19.736], [6.396, 6.777, 23.479], [1.144, 0.375, 23.907], [8.391, 7.133, 13.878], [4.95, 0.166, 18.292], [1.141, 2.817, 23.857], [10.117, 5.94, 15.666], [3.856, 2.022, 17.396], [4.64, 2.819, 23.86], [6.74, 5.404, 17.199], [2.893, 2.775, 21.9], [6.739, 9.73, 14.682], [6.383, 3.124, 19.813], [8.143, 5.629, 23.913], [4.866, 1.209, 14.505], [0.6, 1.338, 19.06], [1.594, 6.771, 20.057], [8.256, 9.03, 20.15], [9.894, 8.032, 21.9], [6.394, 8.03, 21.896], [6.118, 7.785, 19.764], [9.895, 6.779, 23.485], [4.645, 5.628, 23.902], [6.007, 6.832, 15.585], [9.896, 2.782, 21.899], [4.243, 6.863, 19.81], [2.896, 6.774, 23.475], [2.895, 8.026, 21.892], [9.896, 1.525, 23.48], [6.396, 0.058, 22.089], [6.396, 1.523, 23.484], [2.835, 8.51, 19.649], [6.332, 0.83, 16.759], [8.146, 0.376, 23.906], [1.145, 9.44, 22.378], [2.895, 1.524, 23.485], [-0.233, 7.415, 19.894], [0.871, 1.895, 13.576], [8.144, 8.071, 23.852], [2.934, 5.232, 19.707], [4.644, 8.069, 23.85], [8.147, 2.817, 23.854], [4.644, 4.186, 22.382], [6.396, 5.305, 22.09], [8.145, 4.192, 22.384], [9.774, -0.044, 14.138], [1.75, 2.998, 16.277], [4.753, 5.381, 17.267], [1.147, 8.069, 23.851], [4.646, 9.44, 22.378], [1.474, 0.088, 15.972], [9.553, -0.127, 19.084], [1.147, 5.628, 23.908], [6.861, 6.141, 19.078], [6.39, 2.779, 21.903], [5.704, 1.339, 19.559], [2.743, 7.834, 17.805], [4.252, 4.148, 14.558], [8.165, 2.212, 16.82], [9.937, 8.452, 18.207], [5.727, 8.685, 17.973], [8.9, 4.58, 13.722], [4.625, 4.117, 20.199], [9.68, 3.396, 17.75], [4.882, 5.98, 14.269], [6.862, 3.5, 17.938], [2.996, 0.171, 14.367], [4.707, 2.744, 13.074], [10.255, 10.076, 15.755], [7.632, 8.153, 15.368], [-0.18, 6.138, 18.134], [1.783, 3.261, 11.495], [6.966, 7.12, 12.236], [0.522, 4.546, 16.926], [0.837, 9.218, 20.17], [4.666, 9.376, 20.214]]}, "run_times": ["melt and quench of 2 cells with the learned potential PET-MAD, 64 runs (164 atoms): 2,057 to 5,938 s each on 4 vCPUs (AMD EPYC, Intel Xeon).", "r²SCAN relaxation, 128 runs (164 atoms): 103 to 852 s each on 16 vCPUs (AMD EPYC, Intel Xeon).", "HSE06 single point, 4 runs (164 atoms): 403 to 654 s each on 16 vCPUs (AMD EPYC)."]}